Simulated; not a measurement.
{"material": "amorphous SiO₂/largely crystalline HfO₂ with an oxide layer of 75% Gd and 25% Lu", "family": "dipole layers between amorphous silica and largely crystalline hafnia", "design": {"dopant": "Gd", "codopant": "Lu", "share": 25}, "added_cations_1e14_per_cm2": {"Gd": 5.44, "Lu": 1.81}, "method": "Learned potentials made this structure. NEP89 quenched the two films, and PET-MAD relaxed them, and then, with every mass set to 25 u, melted the middle of the stack at 5000 K, held it at 3200 K for 4.5 ps, cooled it to 1400 K in 9 ps and then to 100 K, and relaxed it. r²SCAN in VASP at 420 eV (PAW, Γ point, dipole correction) then relaxed it for up to 12 steps, towards 0.12 eV/Å. Atoms tagged 0 stayed where the potentials put them, and those tagged 2 moved as one body. A threshold shift is the vacuum step of a blank, which is the same stack with a layer of HfO₂, less this stack's. The learned potential is poor for open 4f shells, so it melted Y in place of Gd, and only the DFT relaxation tells the two apart. There Gd is trivalent, with its 4f electrons held in the core, so their levels are left out of the gap. Our DFT code has no PAW file of Eu, Gd or Yb with 4f in the core, so VASP calculated these cells. The undoped ones are our DFT code's.", "check_against_measurements": "This method missed its check: for six elements, differences between mean shifts were 0.32 V off, where 0.25 was allowed and predicting no change gives 0.44. That supports a large change's direction, and not its size. The other quantities are unchecked. Measured with Gd alone, in other stacks: about −0.35 V from a cap of unknown dose, though +0.11 V without the gate's silicon overlayer (Caraveo-Frescas et al., Applied Physics Letters, 2012). No measured shift was compared for Lu.", "limits": "There is no silicon channel, gate metal or fixed charge, and the layer was put at the interface by hand. The potentials have no explicit long-range electrostatics. PET-MAD's energies favour large dipoles more than r²SCAN's do, so it probably exaggerates differences between layers. The slab's free faces can set its gap. The melt's height is fixed by an assumed volume for each oxide, which the added thickness mostly repeats.", "note": "This is one small glass. Its step scatters from glass to glass by 0.6 to 1.2 V, depending on the layer, so only the mean of many is a prediction. A state's shares are of its weight inside VASP's PAW spheres, and another division would give other shares.", "zero_of_the_shifts": "The blank only adds HfO₂ to HfO₂, which should shift nothing, yet its vacuum step lies 0.26 ± 0.05 V from that of the stack with no layer, for an unknown cause. So the zero of these shifts is unsure by about that much, and those from the blank were mostly more negative than the measured ones.", "threshold_shift_of_all_cells_V": {"mean": -0.464, "standard_error": 0.085, "cells": 128, "mean_from_the_stack_with_no_layer": -0.2}, "r2SCAN": {"vacuum_step_hafnia_less_silica_eV": -0.973, "slab_gap_eV": 4.187, "highest_filled_state_shares": {"O": 0.91, "Si": 0.0, "Hf": 0.03, "Gd": 0.03, "Lu": 0.02}, "lowest_empty_state_shares": {"O": 0.17, "Si": 0.0, "Hf": 0.57, "Gd": 0.24, "Lu": 0.01}, "threshold_shift_V": 0.239, "largest_force_left_eV_per_angstrom": 0.266, "dopants": {"Gd": {"effective_coordination_number": 4.94, "oxygen_bond_angstrom": 2.263, "share_of_its_oxygens_on_Si": 0.56, "share_of_its_oxygens_on_Hf": 0.48}, "Lu": {"effective_coordination_number": 5.83, "oxygen_bond_angstrom": 2.19, "share_of_its_oxygens_on_Si": 0.08, "share_of_its_oxygens_on_Hf": 0.83}}, "Si_O_Si_bridges": 41, "oxygens_on_one_Si": 14, "O_O_bonds": 0}, "structure_from_the_learned_potentials": {"cell_angstrom": [10.5, 10.5, 29.0], "elements": "O O Si O O O O O O O Si O O O Si Si O O Si Si O O Si Si O O Si O Si Si O Si Si Si Si Si O Si Si O Si O Si O O O O O Si O O O O O O Si O O O O O O O Si O O Si O O O O O O Hf Hf Hf O O O Hf O O O O O Hf O O O Hf Hf Hf O O O Hf O O O O O Hf O O O O O O O Hf O O O O Hf O Hf O O Hf Hf O O O Hf O O O O O Hf O Hf Hf Hf Hf O Hf O O O Hf O Hf O Gd O O O Gd O Gd Gd O Lu Gd O O O Lu O Gd O O", "tags": "10100010110100101111011010000011100011111111101011110000100000100001011122112221211122111112122221211212212122121111121221112222222111121112222111111111111111111111", "positions_angstrom": [[8.613, 8.573, 10.07], [10.096, 2.97, 6.059], [0.932, 10.24, 11.406], [10.276, 7.886, 8.182], [8.275, 9.634, 7.539], [0.673, 5.413, 7.3], [8.52, 5.345, 10.098], [6.567, 9.819, 5.394], [1.056, 6.309, 9.78], [8.484, 1.868, 13.199], [7.968, 6.648, 6.408], [8.553, 2.689, 10.668], [10.433, 0.871, 7.603], [6.603, 4.826, 8.4], [4.742, 7.212, 13.441], [10.237, 1.318, 6.049], [6.834, 3.834, 13.969], [4.902, 0.256, 15.936], [8.84, 1.458, 11.724], [1.521, 5.063, 10.794], [8.426, 7.992, 5.552], [3.656, 1.981, 10.987], [6.967, 5.037, 12.886], [3.906, 7.888, 7.958], [0.575, 8.824, 12.015], [9.047, 0.356, 5.424], [1.273, 0.52, 8.434], [5.052, 3.951, 6.578], [8.095, 9.594, 5.926], [8.754, 8.41, 8.49], [6.411, 4.667, 11.362], [5.144, 7.931, 10.616], [3.114, 2.695, 9.654], [2.573, 0.771, 5.894], [4.541, 2.48, 7.029], [5.128, 10.182, 6.059], [10.382, 0.961, 11.531], [9.959, 5.5, 16.376], [7.682, 9.207, 11.32], [1.52, 5.717, 12.254], [6.87, 5.373, 9.941], [6.086, 9.149, 11.033], [3.039, 1.781, 12.45], [2.74, 4.247, 10.058], [2.201, 2.998, 12.991], [2.347, 10.496, 7.33], [8.732, 4.367, 16.29], [4.578, 6.407, 7.809], [9.352, 3.904, 10.017], [0.345, 5.169, 15.07], [6.162, 6.809, 10.068], [8.561, 5.388, 12.868], [7.896, 7.128, 7.977], [5.435, 1.147, 6.741], [3.135, 2.264, 6.233], [9.962, 4.317, 7.021], [7.888, 0.278, 11.217], [4.354, 2.448, 8.636], [2.32, 7.533, 7.719], [6.473, 6.124, 6.051], [8.878, 5.3, 6.298], [1.109, 0.936, 5.214], [4.101, 8.384, 9.478], [0.96, 6.769, 8.194], [9.624, 3.639, 8.468], [4.681, 8.892, 6.944], [5.628, 5.337, 7.201], [1.812, 1.971, 9.018], [3.78, 10.468, 5.135], [8.22, 8.31, 12.507], [0.216, 4.08, 10.829], [1.201, 10.092, 9.765], [5.778, 5.686, 21.854], [7.033, 2.184, 23.436], [8.573, 3.916, 18.407], [5.957, 2.268, 19.652], [8.501, 5.688, 22.041], [5.779, 2.185, 21.854], [5.741, 0.435, 23.811], [3.325, 7.631, 18.632], [5.739, 7.441, 23.81], [7.2, 0.503, 19.921], [2.149, 1.875, 18.61], [0.074, 2.212, 15.056], [0.486, 3.937, 23.802], [9.618, 7.437, 22.329], [4.412, 3.971, 15.292], [10.403, 5.137, 17.933], [4.598, 3.909, 20.201], [1.132, 2.075, 16.596], [5.617, 8.878, 16.367], [7.035, 9.183, 23.436], [4.699, 2.382, 18.039], [3.254, 2.187, 22.05], [5.782, 9.182, 21.852], [9.616, 3.936, 22.328], [0.487, 0.436, 23.803], [7.736, 5.728, 18.364], [8.503, 9.186, 22.042], [4.625, 7.375, 20.172], [9.546, 7.034, 16.413], [4.365, 7.439, 22.34], [9.872, 7.298, 20.122], [8.183, 7.435, 23.859], [2.928, 3.937, 23.862], [7.087, 7.684, 19.61], [5.74, 3.939, 23.811], [1.9, 3.99, 19.96], [8.18, 3.937, 23.854], [1.778, 9.185, 23.436], [9.826, 3.914, 20.146], [0.486, 7.436, 23.803], [10.093, 2.252, 18.038], [7.244, 9.502, 17.509], [6.138, 5.726, 19.708], [1.861, 7.434, 20.105], [0.669, 2.345, 19.824], [0.529, 5.681, 21.846], [7.378, 2.327, 17.983], [1.779, 5.684, 23.434], [7.035, 5.687, 23.435], [2.186, 9.352, 18.572], [4.608, 0.513, 20.16], [7.139, 3.93, 19.959], [9.616, 0.437, 22.33], [3.251, 9.189, 22.05], [2.927, 0.437, 23.865], [3.252, 5.688, 22.048], [0.526, 2.184, 21.848], [8.182, 0.435, 23.857], [4.367, 0.437, 22.341], [10.207, 0.458, 20.129], [8.256, 7.669, 17.803], [0.537, 8.989, 19.719], [6.05, 9.378, 19.832], [4.368, 3.939, 22.339], [2.43, 5.844, 18.3], [3.334, 3.949, 18.451], [2.254, 0.486, 16.144], [0.528, 9.182, 21.848], [8.499, 2.186, 22.042], [1.78, 2.186, 23.434], [2.926, 7.437, 23.863], [0.829, 5.734, 19.706], [4.052, 7.591, 16.635], [8.645, 0.519, 18.326], [4.978, 8.623, 14.25], [9.733, 9.105, 18.203], [4.196, 1.368, 13.536], [2.355, 4.635, 14.367], [4.973, 5.342, 18.078], [9.202, 3.596, 14.225], [5.559, 2.328, 15.017], [6.09, 6.285, 13.521], [3.607, 0.482, 17.962], [9.875, 7.042, 11.907], [2.235, 0.294, 12.354], [4.294, 7.464, 11.909], [4.822, 9.212, 18.258], [5.189, 5.812, 15.992], [2.26, 3.659, 16.624], [3.282, 10.125, 14.467], [6.784, 7.255, 16.338], [3.667, 6.386, 14.291]]}, "structure_after_r2SCAN": {"cell_angstrom": [10.5, 10.5, 29.0], "elements": "O O Si O O O O O O O Si O O O Si Si O O Si Si O O Si Si O O Si O Si Si O Si Si Si Si Si O Si Si O Si O Si O O O O O Si O O O O O O Si O O O O O O O Si O O Si O O O O O O Hf Hf Hf O O O Hf O O O O O Hf O O O Hf Hf Hf O O O Hf O O O O O Hf O O O O O O O Hf O O O O Hf O Hf O O Hf Hf O O O Hf O O O O O Hf O Hf Hf Hf Hf O Hf O O O Hf O Hf O Gd O O O Gd O Gd Gd O Lu Gd O O O Lu O Gd O O", "tags": "10100010110100101111011010000011100011111111101011110000100000100001011122112221211122111112122221211212212122121111121221112222222111121112222111111111111111111111", "positions_angstrom": [[8.579, 8.538, 10.071], [10.096, 2.97, 6.059], [0.926, 10.228, 11.375], [10.276, 7.886, 8.182], [8.275, 9.634, 7.539], [0.673, 5.413, 7.3], [8.499, 5.338, 10.091], [6.567, 9.819, 5.394], [1.063, 6.288, 9.766], [8.473, 1.714, 13.219], [7.968, 6.648, 6.408], [8.553, 2.71, 10.73], [10.433, 0.871, 7.603], [6.603, 4.826, 8.4], [4.637, 7.147, 13.373], [10.237, 1.318, 6.049], [6.745, 3.762, 13.913], [4.782, 0.158, 15.894], [8.81, 1.407, 11.707], [1.529, 5.043, 10.791], [8.426, 7.992, 5.552], [3.752, 1.909, 10.943], [6.865, 4.974, 12.842], [3.906, 7.888, 7.958], [0.592, 8.813, 11.999], [9.047, 0.356, 5.424], [1.273, 0.52, 8.434], [5.052, 3.951, 6.578], [8.095, 9.594, 5.926], [8.754, 8.41, 8.49], [6.337, 4.62, 11.307], [5.123, 7.922, 10.612], [3.133, 2.67, 9.667], [2.573, 0.771, 5.894], [4.541, 2.48, 7.029], [5.128, 10.182, 6.059], [10.351, 0.924, 11.488], [9.874, 5.501, 16.245], [7.67, 9.205, 11.324], [1.516, 5.724, 12.237], [6.851, 5.367, 9.934], [6.068, 9.108, 11.099], [3.081, 1.765, 12.39], [2.741, 4.218, 10.058], [2.233, 3.04, 12.74], [2.347, 10.496, 7.33], [8.684, 4.32, 16.16], [4.578, 6.407, 7.809], [9.339, 3.904, 10.021], [0.26, 5.239, 14.933], [6.152, 6.807, 10.068], [8.452, 5.36, 12.809], [7.896, 7.128, 7.977], [5.435, 1.147, 6.741], [3.135, 2.264, 6.233], [9.962, 4.317, 7.021], [7.856, 0.273, 11.113], [4.354, 2.448, 8.636], [2.32, 7.533, 7.719], [6.473, 6.124, 6.051], [8.878, 5.3, 6.298], [1.109, 0.936, 5.214], [4.118, 8.413, 9.459], [0.96, 6.769, 8.194], [9.624, 3.639, 8.468], [4.681, 8.892, 6.944], [5.628, 5.337, 7.201], [1.817, 1.954, 9.042], [3.78, 10.468, 5.135], [8.242, 8.359, 12.531], [0.2, 4.092, 10.833], [1.189, 10.066, 9.739], [5.721, 5.623, 21.677], [6.976, 2.121, 23.258], [8.495, 3.878, 18.256], [5.876, 2.22, 19.474], [8.444, 5.625, 21.863], [5.722, 2.122, 21.676], [5.684, 0.372, 23.633], [3.236, 7.587, 18.519], [5.682, 7.378, 23.632], [7.127, 0.49, 19.747], [2.078, 1.818, 18.486], [0.351, 2.398, 14.758], [0.429, 3.874, 23.625], [9.56, 7.373, 22.151], [4.337, 3.938, 15.283], [10.318, 5.132, 17.8], [4.525, 3.817, 20.043], [1.068, 2.06, 16.467], [5.507, 8.805, 16.278], [6.978, 9.12, 23.258], [4.624, 2.324, 17.837], [3.196, 2.124, 21.872], [5.724, 9.118, 21.675], [9.558, 3.873, 22.15], [0.43, 0.373, 23.625], [7.668, 5.679, 18.241], [8.446, 9.122, 21.864], [4.544, 7.282, 20.027], [9.406, 7.017, 16.283], [4.308, 7.376, 22.163], [9.796, 7.238, 19.965], [8.125, 7.371, 23.681], [2.87, 3.873, 23.685], [6.995, 7.622, 19.496], [5.682, 3.876, 23.633], [1.813, 3.938, 19.804], [8.123, 3.873, 23.677], [1.721, 9.122, 23.258], [9.746, 3.851, 19.984], [0.428, 7.373, 23.625], [10.022, 2.244, 17.86], [7.104, 9.429, 17.458], [6.069, 5.675, 19.56], [1.77, 7.388, 19.953], [0.591, 2.302, 19.665], [0.472, 5.617, 21.669], [7.274, 2.318, 17.749], [1.722, 5.621, 23.257], [6.977, 5.623, 23.258], [2.093, 9.31, 18.443], [4.55, 0.464, 19.989], [7.062, 3.858, 19.781], [9.559, 0.374, 22.152], [3.194, 9.126, 21.872], [2.87, 0.374, 23.687], [3.194, 5.625, 21.871], [0.469, 2.121, 21.67], [8.125, 0.372, 23.68], [4.31, 0.374, 22.164], [10.124, 0.41, 19.956], [8.154, 7.61, 17.698], [0.449, 8.937, 19.561], [6.001, 9.344, 19.66], [4.31, 3.876, 22.161], [2.372, 5.79, 18.191], [3.263, 3.908, 18.325], [2.163, 0.459, 16.07], [0.471, 9.118, 21.67], [8.442, 2.122, 21.864], [1.723, 2.123, 23.257], [2.868, 7.373, 23.686], [0.764, 5.684, 19.556], [3.946, 7.533, 16.532], [8.572, 0.476, 18.126], [4.896, 8.553, 14.183], [9.638, 9.032, 18.063], [4.132, 1.354, 13.574], [2.259, 4.529, 14.292], [4.905, 5.281, 17.958], [9.152, 3.575, 14.082], [5.516, 2.271, 15.192], [5.992, 6.232, 13.446], [3.51, 0.413, 17.865], [9.871, 7.013, 11.926], [2.228, 0.304, 12.287], [4.205, 7.421, 11.844], [4.706, 9.135, 18.159], [5.076, 5.784, 15.892], [2.17, 3.636, 16.568], [3.148, 10.049, 14.377], [6.668, 7.188, 16.27], [3.576, 6.322, 14.228]]}, "run_times": ["melt and quench of 2 cells with the learned potential PET-MAD, 64 runs (164 atoms): 1,991 to 5,593 s each on 4 vCPUs (AMD EPYC, Intel Xeon).", "r²SCAN relaxation in VASP, 128 runs (164 atoms): 2,190 to 6,919 s each on 16 vCPUs (AMD EPYC, Intel Xeon).", "a step, with no result as it stopped with an error, 8 runs: 3,705 to 4,633 s each on 16 vCPUs (AMD EPYC, Intel Xeon)."]}